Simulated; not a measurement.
{"film": "hydrogenated amorphous silicon carbonitride (SiCN:H) with 21% H", "guest": "Ir", "charge": "0", "method": "Plane-wave PAW DFT in our DFT code, at Γ, in fixed periodic cells with one added atom of the guest. Many starts were proposed by a learned potential, and r²SCAN found every structure here, with a cutoff of 330 eV, coarse grids and a held total spin. Energies are single points at those structures, with a free spin and the program's search for lower electronic states, in r²SCAN, r²SCAN+rVV10 and PBEsol at 570 eV, and in HSE06 and DD-PBE0 at 510 eV. (The cutoffs are smooth, and the program's warnings quote their upper ends, 10% higher.) Another method may prefer another site, spin or path than r²SCAN's. DD-PBE0 is PBE0 with 1/ε∞ of exact exchange, here 0.23. A full shell with a wide gap was tested for a magnetic state only in r²SCAN. There is no spin–orbit coupling, and no thermal or zero-point term. A cell's highest filled and lowest empty Kohn–Sham levels are given where they lie at the guest, shifted for its images, which can put them outside the gap.", "cells": "The film is modelled by 5 periodic cells, with no surface, which were chosen from 12 for a low energy and a wide gap. Each was built from chosen groups, with no dangling bond, by Wooten, Winer and Weaire's bond switching on our own rough springs, at a chosen 2.35 g/cm³, so its chemistry is assumed, and a deposited film has more defects. The learned potential PET-MAD-S 1.6 then relaxed each, with or without a brief anneal, and kept whichever of 60 or more local disturbances lowered it, and r²SCAN+rVV10 relaxed it to zero stress. This record uses 2 of them. Once relaxed, the first has one twofold N.", "check_against_measurements": "This film and charge haven't been checked. In the method's main check, which it missed, singly charged ions' barriers in SiO₂ and As₂Se₃ were about a quarter too low. Six looser comparisons were from 56% too low to 31% too high, and four disputed or doubtful measurements were missed by factors of 2 to 9.", "known_errors": "Cells' barriers scatter by a median 21% of their mean. A missed chain leaves a barrier too high, and a missed site too low. Searched twice as hard from another seed, 11 barriers under 2.8 eV moved by a mean of 7% (37% at worst). Higher ones are usually too high: 11 moved by a mean of 12% (39% at worst), mostly downwards. The RPA, at r²SCAN's structures, differed from 113 full shells' barriers by a mean of 4%, and VASP's r²SCAN from 14 barriers by 1%. In cells four times as large, 9 barriers at charge +1 moved by a mean of 1.4%, and 3 other saddles weren't found again. Real films have rarer and deeper traps, and other defects, than a few small cells do.", "film_alone": {"atoms_in_a_cell": {"Si": 46, "N": 32, "C": 26, "H": 28}, "density_g_per_cm3": 2.51, "r²SCAN_permittivity_at_Γ_as_a_median_of_three_cells": {"static": 7.48, "optical": 4.29}, "gap_at_Γ_eV": {"r²SCAN": 3.16, "r²SCAN+rVV10": 3.14, "PBEsol": 2.68, "HSE06": 3.91, "DD-PBE0": 4.5}, "flaws_summed_over_these_cells": {"N with 2 bonds": 1, "C with 5 bonds": 1, "Si with 5 bonds": 1, "N with 4 bonds": 1}}, "definitions": "A cell's barrier is the highest top on the lowest chain of hops found that takes the guest from its lowest site to a site at least 10 Å away, and counts from the lowest site. The search, in r²SCAN, pulled the guest from the low sites in many directions, ran elastic bands between some of them, converged the saddles that mattered, and relaxed to both sides of each. The other methods were run only at the first site and r²SCAN's one or two highest tops, so they can miss their own highest. It's that atom's own barrier, with no field and no other defect. The charge is the whole cell's, and the barrier has no correction for its images. The film's strain energy is that of its atoms as they stand, with the guest taken away, over the untouched film. Its lasting change compares the last site with the first, each emptied and relaxed. Two of the film's atoms count as bonded up to 0.33 Å over their covalent radii's sum, unless both are Si, Ge, B or P and they share two or more N, O or C neighbours. A bond is listed as broken or made only if their distance also changes by over 0.5 Å, and a metal's contacts with metals, Si or Ge aren't listed.", "this_charge's_mean_energy_over_the_stablest_at_mid-gap_eV": {"r²SCAN": 0.46, "HSE06": 0.34}, "methods_spread_percent_of_r²SCAN's": 15, "methods_agree_on_the_cells'_order": true, "by_cell": {"cell 1": {"search": "11 paths that a learned potential proposed, 527 pulls (217 of them drawing together atoms of the film that had lost a bond) and 10 bands met 394 sites and 62 converged saddles, in 27,806 force calls, of which the last 7,657 gained little or nothing.", "r²SCAN": {"lowest_site": {"film's_bonds_changed": {"broken": {"Si–H": 1, "Si–N": 4, "Si–C": 2}, "made": {"Si–N": 3, "N–H": 1}}, "neighbours_Å": "C 2.15, Si 2.31, Si 2.33, Si 2.40, Si 2.40, N 2.64", "guest's_Bader_charge_e": -1.77, "cell's_moment_μB": 1.0, "film's_strain_energy_eV": 2.6, "atoms_within_3.6_Å_of_the_guest_xyz": "C 1.59 1.44 0.14; Si 2.05 0.16 -1.06; Si -1.08 -1.21 -1.67; Si -0.98 1.76 1.30; Si -0.40 -1.98 1.29; N -2.35 0.74 0.94; Si 1.85 0.68 1.82; H 1.50 2.53 0.15; H 0.68 0.66 -2.80; N -1.24 -1.11 2.57; N 1.55 0.15 -2.68; N -2.67 -1.40 -1.07; N 2.74 -0.77 1.68; N -0.76 1.62 2.99; Si -2.80 -0.53 2.12; N 0.96 -2.76 2.01; H -0.40 2.68 -2.30; N -1.34 -0.52 -3.30"}, "highest_top": {"distance_from_the_lowest_site_Å": 4.4, "film's_bonds_changed_since_then": {"broken": {"Si–N": 2, "Si–C": 2, "N–H": 1, "C–H": 1}, "made": {"Si–C": 3, "Si–N": 5, "Si–H": 1}}, "neighbours_Å": "H 1.52, H 1.58, H 2.06, N 2.15, Si 2.34, N 2.38, Si 2.52", "guest's_Bader_charge_e": -0.56, "cell's_moment_μB": 1.0, "guest's_Hirshfeld_moment_μB": 0.02, "film's_strain_energy_eV": 6.18, "atoms_within_3.6_Å_of_the_guest_xyz": "H -0.65 1.37 0.16; H 0.51 -0.01 1.49; H 1.66 0.34 -1.16; N -0.83 -0.26 -1.97; Si 1.21 1.80 0.86; Si -2.24 -0.07 0.69; N 0.50 -2.29 -0.41; Si -0.99 -1.96 -1.23; H 2.36 1.18 0.02; C 1.91 -0.37 -1.98; N -1.79 0.51 2.32; C -2.39 -1.91 -0.05; Si 0.94 -2.64 1.29; Si 0.50 0.12 -3.09; H 1.96 -0.52 2.40; H -0.77 -1.70 2.55; N 0.08 2.53 1.93; Si 1.86 -2.12 -1.48; C -2.40 1.87 -1.13; C 1.00 3.07 -0.67; C 2.22 -1.51 2.05; Si -2.30 0.56 -2.53; Si -0.98 3.23 -0.89; Si -0.75 1.63 3.11"}, "hops": [{"top_eV": 2.66, "top_is": "the highest point of a pull or a band, as no saddle converged", "neighbours_at_the_top_Å": "H 2.19, N 2.21, Si 2.21, Si 2.23, C 2.31", "next_site_eV": 1.25, "neighbours_there_Å": "C 2.14, Si 2.26, Si 2.26, H 2.27, N 2.33, Si 2.52", "guest_moves_Å": 2.3, "film's_largest_move_Å": 1.8, "lesser_sites_passed": 8}, {"top_eV": 4.93, "neighbours_at_the_top_Å": "H 1.59, H 2.00, H 2.14, Si 2.20, N 2.21, Si 2.38", "next_site_eV": 3.2, "neighbours_there_Å": "H 1.85, N 2.13, Si 2.23, N 2.26, Si 2.41", "guest_moves_Å": 1.7, "film's_largest_move_Å": 3.1, "lesser_sites_passed": 6}, {"top_eV": 5.08, "top_is": "the highest point of a pull or a band, as no saddle converged", "neighbours_at_the_top_Å": "H 1.75, N 2.14, Si 2.28, Si 2.35, C 2.37", "next_site_eV": 3.67, "neighbours_there_Å": "H 1.53, C 2.10, N 2.16, Si 2.25, C 2.27", "guest_moves_Å": 1.4, "film's_largest_move_Å": 4.7, "lesser_sites_passed": 4}, {"top_eV": 5.26, "top_is": "the highest point of a pull or a band, as no saddle converged", "neighbours_at_the_top_Å": "H 1.55, C 2.15, C 2.20, Si 2.27, N 2.28, Si 2.47, N 2.52", "next_site_eV": 2.93, "neighbours_there_Å": "H 1.58, H 1.81, C 1.95, N 2.10, Si 2.29", "guest_moves_Å": 0.6, "film's_largest_move_Å": 2.7, "lesser_sites_passed": 1}, {"top_eV": 5.64, "neighbours_at_the_top_Å": "H 1.52, H 1.58, H 2.06, N 2.15, Si 2.34, N 2.38, Si 2.52", "next_site_eV": 1.97, "neighbours_there_Å": "H 1.60, H 1.75, C 2.08, Si 2.34, Si 2.43, N 2.47", "guest_moves_Å": 4.0, "film's_largest_move_Å": 4.5, "lesser_sites_passed": 11}, {"top_eV": 5.42, "neighbours_at_the_top_Å": "H 1.83, C 2.07, N 2.28, Si 2.29, N 2.61, Si 2.90", "next_site_eV": 2.38, "neighbours_there_Å": "H 1.56, C 2.10, C 2.12, N 2.13, Si 2.35, N 2.37", "guest_moves_Å": 5.0, "film's_largest_move_Å": 2.8, "lesser_sites_passed": 4}], "film's_bonds_changed_at_the_end": {"broken": {"Si–C": 3, "Si–N": 4, "N–H": 1, "C–H": 2}, "made": {"Si–N": 4, "Si–C": 3, "Si–H": 1, "C–H": 1}}, "lasting_change_in_the_film_eV": -0.66}}, "cell 2": {"search": "7 paths that a learned potential proposed, 725 pulls (260 of them drawing together atoms of the film that had lost a bond) and 7 bands met 281 sites and 49 converged saddles, in 28,002 force calls, of which the last 7,249 gained little or nothing.", "r²SCAN": {"lowest_site": {"film's_bonds_changed": {"broken": {"Si–N": 2, "Si–C": 1, "Si–H": 2}, "made": {"N–H": 1}}, "neighbours_Å": "H 1.57, Si 2.33, Si 2.34, Si 2.35, C 2.44, N 2.45", "guest's_Bader_charge_e": -1.0, "cell's_moment_μB": 1.0, "guest's_Hirshfeld_moment_μB": 0.01, "lowest_empty_level": {"over_the_film's_valence_edge_eV": 2.5, "share_on_the_guest": 0.26}, "film's_strain_energy_eV": 4.64, "atoms_within_3.6_Å_of_the_guest_xyz": "H -0.02 1.54 0.31; Si -1.10 -0.90 1.84; Si -1.09 0.47 -2.02; Si 2.33 -0.26 -0.20; C 1.82 -0.81 1.42; N 0.12 -2.45 -0.10; N 0.73 0.57 -2.56; H -1.96 1.76 1.30; Si 1.00 -2.45 1.50; H 0.51 1.09 2.80; N 2.37 -1.55 -1.36; H -3.01 1.14 0.06; N -2.41 -1.95 1.10; Si 1.52 -1.02 -2.79; N -1.68 -1.02 -2.75; Si -1.56 -3.12 0.06; Si 1.34 -2.97 -1.26; C -2.90 1.93 0.79"}, "highest_top": {"distance_from_the_lowest_site_Å": 8.2, "film's_bonds_changed_since_then": {"broken": {"N–H": 1}, "made": {"Si–N": 2, "Si–H": 2}}, "neighbours_Å": "N 1.94, H 1.98, Si 2.45, C 2.76", "guest's_Bader_charge_e": -0.12, "cell's_moment_μB": 1.0, "guest's_Hirshfeld_moment_μB": 0.71, "highest_filled_level": {"over_the_film's_valence_edge_eV": 0.63, "share_on_the_guest": 0.65}, "lowest_empty_level": {"over_the_film's_valence_edge_eV": 1.95, "share_on_the_guest": 0.59}, "film's_strain_energy_eV": 1.25, "atoms_within_3.6_Å_of_the_guest_xyz": "N 0.85 -1.71 0.35; H 0.22 1.74 -0.92; C 0.26 2.27 0.06; Si -0.05 -1.38 2.03; H -1.00 0.50 -2.23; H 1.24 2.20 0.51; Si 2.20 -0.54 1.27; C -2.47 1.14 0.48; H 2.13 1.25 -1.23; C 1.14 0.06 2.63; Si -1.30 2.42 1.07; C -1.70 1.33 -2.45; C -1.60 -0.61 2.80; Si -0.47 0.76 3.18; Si -3.03 0.80 -1.24; Si 1.63 -2.93 -0.68; Si -2.99 -0.30 1.72; H -3.19 -0.66 -1.50"}, "hops": [{"top_eV": 1.34, "neighbours_at_the_top_Å": "H 1.77, Si 2.32, Si 2.38, C 2.42, Si 2.49", "next_site_eV": 0.31, "neighbours_there_Å": "Si 2.33, Si 2.36, C 2.37, Si 2.44", "guest_moves_Å": 0.7, "film's_largest_move_Å": 2.6}, {"top_eV": 2.81, "neighbours_at_the_top_Å": "C 2.14, Si 2.30, Si 2.32, Si 2.44", "next_site_eV": 1.25, "neighbours_there_Å": "H 1.65, Si 2.31, C 2.32, Si 2.34", "guest_moves_Å": 0.1, "film's_largest_move_Å": 3.9, "lesser_sites_passed": 2}, {"top_eV": 3.78, "neighbours_at_the_top_Å": "C 1.88, C 2.23, Si 2.24, Si 2.28, Si 2.42", "next_site_eV": 2.58, "neighbours_there_Å": "C 2.02, H 2.17, Si 2.23, Si 2.27, Si 2.41, N 2.58, Si 3.05", "guest_moves_Å": 3.0, "film's_largest_move_Å": 1.3, "lesser_sites_passed": 7}, {"top_eV": 3.93, "neighbours_at_the_top_Å": "H 1.58, C 2.17, N 2.23, Si 2.24, C 2.26, Si 2.54, Si 2.65", "next_site_eV": 2.39, "neighbours_there_Å": "H 1.54, H 1.62, C 2.11, Si 2.32, Si 2.44", "guest_moves_Å": 2.8, "film's_largest_move_Å": 2.5, "lesser_sites_passed": 2}, {"top_eV": 3.39, "neighbours_at_the_top_Å": "H 1.65, H 1.69, C 2.00, Si 2.39", "next_site_eV": 2.39, "neighbours_there_Å": "H 1.54, H 1.62, C 2.11, Si 2.32, Si 2.44", "guest_moves_Å": 0.0, "film's_largest_move_Å": 2.1}, {"top_eV": 4.78, "neighbours_at_the_top_Å": "N 1.94, H 1.98, Si 2.45, C 2.76", "next_site_eV": 0.82, "neighbours_there_Å": "H 1.57, Si 2.30, Si 2.36, C 2.38, N 2.39, Si 2.44", "guest_moves_Å": 6.7, "film's_largest_move_Å": 2.9, "lesser_sites_passed": 11}], "film's_bonds_changed_at_the_end": {"broken": {"N–H": 1}, "made": {"Si–N": 1, "Si–H": 1}}, "lasting_change_in_the_film_eV": -1.16}}}, "doubts": ["Some of these results are doubtful; see the notes after them."], "notes_on_the_results": {"doubts": ["At the lowest site in cell 1, in r²SCAN, r²SCAN+rVV10, PBEsol, HSE06 and DD-PBE0, much of the spin lies in the film, away from the guest.", "At the highest top in cell 1, in r²SCAN, r²SCAN+rVV10 and PBEsol, a hole lies in the film, or in a new bond between its anions.", "At the lowest site in cell 1, the guest binds to or undoes a flaw of the cell's own (N with 2 bonds), which may hold some of the charge, and may be rarer in a real film.", "In the single step over the highest top in cell 1, one of the film's atoms moves 0.9 Å, and the guest only 0.1 Å. That may be what frees the guest, or a lower chain may avoid it.", "At the lowest site in cell 2, in r²SCAN, r²SCAN+rVV10, PBEsol, HSE06 and DD-PBE0, much of the spin lies in the film, away from the guest.", "At the lowest site in cell 2, the guest binds to or undoes a flaw of the cell's own (N with 4 bonds, Si with 5 bonds), which may hold some of the charge, and may be rarer in a real film."]}, "run_times": ["further relaxations at one charge, in r²SCAN at the searches' cutoff, in our DFT code, 2 runs (133 atoms): 125 to 133 s each on one H100.", "a stretch of the search for hops, in r²SCAN at the searches' cutoff, in our DFT code, 6 runs (133 atoms): 128 to 4,229 s each on one H100.", "searches for saddles and their ends with a learned potential, and not DFT, 4 runs (133 atoms): 215 to 719 s each on one shared H100.", "saddles from proposed paths, in r²SCAN at the searches' cutoff, in our DFT code, 2 runs (133 atoms): 266 to 642 s each on one H100.", "single points in r²SCAN, with the search for lower states, in our DFT code, 8 runs (132 to 133 atoms): 55 to 540 s each on 8 vCPUs (AMD EPYC 9755).", "single points in r²SCAN, then r²SCAN+rVV10, then PBEsol, with the search for lower states, in our DFT code, 4 runs (133 atoms): 165 to 295 s each on 8 vCPUs (AMD EPYC 9755).", "single points in HSE06, then DD-PBE0, with the search for lower states, in our DFT code, 4 runs (133 atoms): 23 to 44 s each on one H100.", "relaxations of the film with the guest taken out, in r²SCAN at the searches' cutoff, in our DFT code, 2 runs (132 atoms): 296 to 359 s each on 4 vCPUs (AMD EPYC 9755)."]}